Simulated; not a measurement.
{"formula": "Zn2GeO4", "space_group": "Fd-3m", "property": "band gap", "method": {"name": "HSE06, without phonons or spin–orbit coupling, but for the values that name the coupling", "program": "dft", "known_error": "In our tests on 31 oxides and halides of Zn, Cd, Ga, In, Ge, Sn or Sb, HSE06's gap was nearly always narrower than the measured one, by 0.55 eV on average."}, "caution": "The crystal's structure or ground state is in some doubt; see the notes after the results.", "values": {"band_gap_eV": 3.47, "gap_type": "direct", "valence_top_at": "Γ", "conduction_bottom_at": "Γ", "least_direct_gap_eV": 3.47, "band_gap_with_spin_orbit_eV": 3.46}, "measured": ["Measured on Zn2GeO4 (willemite, R-3): band gap 4.6 eV.", "Measured on Zn2GeO4 (R-3): band gap 4.68 eV.", "Measured on Zn2GeO4 (R-3): band gap 4.4 eV (powder, diffuse reflectance)."], "structure": {"origin_choice": 2, "cell": {"a": 8.329}, "sites": [["Zn", "16c", 0, 0, 0], ["Ge", "8b", 0.375, 0.375, 0.375], ["O", "32e", 0.2514, 0.2514, 0.2514]], "relaxed_in": "r²SCAN", "starting_structure": "a calculated one from the Open Quantum Materials Database"}, "ground_state": {"method": "r²SCAN", "program": "dft", "energy_above_hull_meV_per_atom": 44, "band_gap_eV": 2.21, "magnetic_order": "none"}, "notes_on_the_results": {"notes": ["The gap with spin–orbit coupling is HSE06's, less the 0.01 eV that the coupling takes from the gap in r²SCAN on this structure.", "The remaining notes are on the crystal's structure and ground state.", "The crystal lies 44 meV per atom above another structure of this formula, one from Alexandria in space group P4_122.", "Another structure of this formula, a measured one (COD 9014631) in space group R-3, lies 36 meV per atom below the crystal."]}, "run_times": {"this_property": ["HSE06 single point (14 atoms, 4×4×4 k-mesh): 10 s on 16 vCPUs (AMD EPYC).", "r²SCAN+SOC single point with band energies (14 atoms, 4×4×4 k-mesh, with a search for the band edges over many further k-points): 7 s on 16 vCPUs (AMD EPYC).", "Together these used 4.5 vCPU-minutes.", "Of these, the runs added for a study of the band edges with spin–orbit coupling (methods run: r²SCAN+SOC) used 1.9 vCPU-minutes.", "A calculation may also rest on runs that weren't added for it."]}}